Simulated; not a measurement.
{"material": "amorphous SiO₂/largely crystalline HfO₂ with an oxide layer of 75% Y and 25% Sc", "family": "dipole layers between amorphous silica and largely crystalline hafnia", "design": {"dopant": "Y", "codopant": "Sc", "share": 25}, "added_cations_1e14_per_cm2": {"Sc": 1.81, "Y": 5.44}, "method": "Learned potentials made this structure. NEP89 quenched the two films, and PET-MAD relaxed them, and then, with every mass set to 25 u, melted the middle of the stack at 5000 K, held it at 3200 K for 4.5 ps, cooled it to 1400 K in 9 ps and then to 100 K, and relaxed it. r²SCAN at 500 eV (PAW, Γ point, dipole correction) then relaxed it for up to 12 steps, towards 0.12 eV/Å. Atoms tagged 0 stayed where the potentials put them, and those tagged 2 moved as one body. The undoped stacks' and crystalline oxides' values were calculated beforehand in the DFT code, with the same PAW files. A threshold shift is the vacuum step of a blank, which is the same stack with a layer of HfO₂, less this stack's.", "check_against_measurements": "This method missed its check: for six elements, differences between mean shifts were 0.32 V off, where 0.25 was allowed and predicting no change gives 0.44. That supports a large change's direction, and not its size. The other quantities are unchecked. Measured with Sc alone, in other stacks: −0.05 V for a whole film of its oxide, with fixed charge taken out (Adachi et al., ECS Transactions 11(4), 157, 2007). Measured with Y alone, in other stacks: −0.14 V for 0.1 nm of its oxide, and −0.22 V for 0.7 nm (Zheng et al., IEEE Transactions on Electron Devices, 2022).", "limits": "There is no silicon channel, gate metal or fixed charge, and the layer was put at the interface by hand. The potentials have no explicit long-range electrostatics. PET-MAD's energies favour large dipoles more than r²SCAN's do, so it probably exaggerates differences between layers. The slab's free faces can set its gap. The melt's height is fixed by an assumed volume for each oxide, which the added thickness mostly repeats.", "note": "This is one small glass. Its step scatters from glass to glass by 0.6 to 1.2 V, depending on the layer, so only the mean of many is a prediction. A state's shares are as the DFT code divides it among the atoms, and another division would give other shares.", "zero_of_the_shifts": "The blank only adds HfO₂ to HfO₂, which should shift nothing, yet its vacuum step lies 0.26 ± 0.05 V from that of the stack with no layer, for an unknown cause. So the zero of these shifts is unsure by about that much, and those from the blank were mostly more negative than the measured ones.", "threshold_shift_of_all_cells_V": {"mean": -0.371, "standard_error": 0.071, "cells": 128, "mean_from_the_stack_with_no_layer": -0.106}, "r2SCAN": {"vacuum_step_hafnia_less_silica_eV": -0.571, "slab_gap_eV": 4.166, "highest_filled_state_shares": {"O": 0.95, "Si": 0.0, "Hf": 0.05, "Y": 0.0, "Sc": 0.0}, "lowest_empty_state_shares": {"O": 0.31, "Si": 0.02, "Hf": 0.09, "Y": 0.04, "Sc": 0.55}, "threshold_shift_V": 0.117, "largest_force_left_eV_per_angstrom": 0.118, "dopants": {"Sc": {"effective_coordination_number": 4.55, "oxygen_bond_angstrom": 2.093, "share_of_its_oxygens_on_Si": 0.5, "share_of_its_oxygens_on_Hf": 0.5}, "Y": {"effective_coordination_number": 5.32, "oxygen_bond_angstrom": 2.271, "share_of_its_oxygens_on_Si": 0.39, "share_of_its_oxygens_on_Hf": 0.74}}, "Si_O_Si_bridges": 39, "oxygens_on_one_Si": 18, "O_O_bonds": 0}, "structure_from_the_learned_potentials": {"cell_angstrom": [10.5, 10.5, 29.0], "elements": "O O Si Si Si O O O Si O O Si O O Si O Si O Si Si O O O O O Si O Si O O O O Si O Si Si O O Si O O O O Si O O O O O O Si O O Si O O O O O O Si O Si O Si Si O O O Si Si O O O O O O O Hf O O Hf O Hf O Hf Hf O Hf O Hf Hf O O Hf O O O Hf O O O O O O Hf O O Hf O O Hf O O Hf O Hf O Hf O Hf Hf Hf O Hf O Hf O O O Hf O O O O O O O O O Hf O O Hf Y O Y O O O Y Y O O O O Y Sc O Y Sc O O O", "tags": "11100011100110011011101000011110000000100010011110101111001111101011100022111121112122111221121122212221122111211111211112212211121212112211111211111111111111111111", "positions_angstrom": [[1.921, 9.122, 9.544], [9.594, 0.624, 10.502], [1.59, 3.014, 16.187], [5.177, 0.056, 6.802], [10.236, 8.836, 7.187], [8.065, 0.122, 8.501], [1.174, 4.795, 12.888], [1.577, 1.163, 10.455], [5.91, 9.677, 15.98], [1.141, 4.42, 7.581], [4.697, 5.555, 5.621], [10.257, 4.183, 12.41], [6.325, 0.83, 10.783], [2.021, 5.082, 5.216], [1.091, 3.98, 6.015], [7.889, 9.21, 10.614], [5.823, 5.873, 11.627], [6.965, 6.523, 6.764], [8.961, 9.953, 9.635], [4.769, 4.106, 9.274], [1.374, 6.503, 9.453], [5.476, 10.496, 8.364], [8.318, 6.667, 9.233], [4.266, 1.364, 6.402], [8.49, 2.088, 6.772], [3.159, 6.142, 5.747], [2.283, 10.496, 5.431], [5.182, 0.927, 9.662], [9.326, 3.576, 13.636], [10.481, 2.878, 11.464], [7.326, 6.55, 11.597], [9.384, 10.019, 6.391], [2.674, 8.983, 5.945], [4.204, 9.258, 6.522], [2.622, 1.268, 6.415], [8.585, 3.684, 6.428], [8.774, 4.814, 7.608], [2.877, 6.382, 7.334], [2.339, 0.2, 9.443], [6.706, 0.15, 6.195], [2.934, 7.616, 5.063], [1.292, 8.655, 6.776], [3.077, 9.994, 13.753], [8.154, 0.487, 6.922], [1.854, 2.555, 5.836], [9.473, 5.219, 11.4], [3.205, 4.581, 9.21], [4.38, 9.547, 16.658], [4.881, 2.483, 9.303], [9.471, 7.399, 6.995], [6.091, 4.999, 14.637], [7.084, 4.106, 5.837], [5.49, 5.116, 13.092], [0.272, 1.316, 11.352], [4.614, 6.91, 11.466], [5.678, 9.266, 12.214], [10.009, 3.853, 5.582], [5.543, 4.683, 7.984], [6.144, 3.447, 15.104], [10.071, 7.684, 10.916], [6.949, 10.09, 11.684], [4.917, 5.639, 15.564], [1.154, 7.863, 10.346], [2.164, 1.002, 7.974], [8.796, 6.553, 10.793], [2.068, 5.464, 8.397], [0.366, 0.579, 12.786], [3.81, 0.205, 10.161], [5.744, 0.504, 15.088], [8.352, 6.4, 7.627], [6.032, 5.204, 6.511], [10.206, 9.215, 8.768], [9.34, 3.357, 22.293], [1.835, 10.218, 21.674], [9.847, 1.791, 20.299], [9.827, 8.263, 17.068], [5.901, 8.201, 15.233], [1.998, 3.514, 17.766], [3.277, 8.618, 22.122], [4.756, 4.077, 18.674], [7.308, 9.514, 16.843], [8.391, 8.903, 18.532], [9.919, 8.701, 23.937], [5.642, 3.63, 20.68], [1.865, 1.623, 23.599], [3.046, 1.581, 21.936], [3.9, 8.514, 12.452], [4.883, 5.691, 20.952], [5.61, 3.046, 17.078], [4.094, 3.4, 22.088], [8.652, 1.438, 22.088], [0.476, 0.072, 19.981], [5.213, 9.512, 19.374], [6.776, 4.774, 22.833], [5.936, 0.116, 20.986], [0.499, 4.187, 15.788], [9.731, 7.051, 22.052], [7.178, 7.764, 23.864], [5.902, 6.638, 22.912], [9.809, 3.652, 18.43], [9.846, 10.193, 21.797], [1.47, 3.573, 21.799], [1.946, 8.669, 23.752], [6.868, 2.062, 21.302], [10.014, 5.381, 20.198], [0.592, 6.944, 23.512], [1.689, 6.833, 21.814], [1.931, 1.686, 20.03], [5.209, 7.521, 19.764], [2.288, 5.001, 19.999], [1.858, 5.048, 23.822], [0.59, 9.973, 16.771], [7.35, 7.155, 18.734], [8.746, 2.165, 16.049], [3.95, 7.545, 15.931], [9.212, 5.9, 16.772], [8.685, 5.261, 22.054], [1.227, 1.408, 16.243], [0.824, 3.424, 19.714], [3.416, 7.285, 13.973], [0.795, 6.946, 20.032], [2.989, 5.194, 22.113], [0.477, 3.406, 23.493], [2.548, 5.866, 16.115], [8.348, 8.561, 22.459], [9.861, 1.441, 23.781], [0.588, 6.599, 16.259], [7.476, 4.464, 20.235], [10.287, 7.211, 14.511], [7.345, 10.354, 22.457], [3.108, 5.268, 18.141], [9.882, 5.232, 23.834], [1.784, 10.004, 18.492], [5.362, 8.409, 21.675], [7.41, 6.983, 21.449], [3.179, 7.902, 20.252], [3.907, 6.784, 23.174], [4.273, 0.042, 22.36], [10.172, 8.544, 19.764], [4.314, 6.916, 17.964], [8.413, 5.266, 18.63], [4.588, 1.604, 20.325], [2.782, 3.057, 15.018], [0.653, 10.291, 23.387], [2.954, 5.033, 13.975], [4.023, 1.792, 16.844], [8.301, 7.684, 15.37], [7.719, 10.105, 19.929], [6.34, 1.656, 18.179], [7.394, 4.077, 17.446], [9.102, 1.241, 14.104], [8.465, 1.915, 18.202], [1.34, 6.509, 18.206], [7.828, 0.077, 12.912], [1.813, 8.454, 15.959], [9.996, 9.95, 15.049], [0.973, 9.016, 13.69], [8.885, 4.107, 15.61], [5.595, 4.68, 10.547], [3.78, 0.471, 18.515], [3.788, 0.967, 15.028], [7.547, 5.676, 14.761], [1.936, 8.097, 11.777], [9.762, 0.124, 18.203]]}, "structure_after_r2SCAN": {"cell_angstrom": [10.5, 10.5, 29.0], "elements": "O O Si Si Si O O O Si O O Si O O Si O Si O Si Si O O O O O Si O Si O O O O Si O Si Si O O Si O O O O Si O O O O O O Si O O Si O O O O O O Si O Si O Si Si O O O Si Si O O O O O O O Hf O O Hf O Hf O Hf Hf O Hf O Hf Hf O O Hf O O O Hf O O O O O O Hf O O Hf O O Hf O O Hf O Hf O Hf O Hf Hf Hf O Hf O Hf O O O Hf O O O O O O O O O Hf O O Hf Y O Y O O O Y Y O O O O Y Sc O Y Sc O O O", "tags": "11100011100110011011101000011110000000100010011110101111001111101011100022111121112122111221121122212221122111211111211112212211121212112211111211111111111111111111", "positions_angstrom": [[1.934, 9.142, 9.498], [9.674, 0.737, 10.392], [1.574, 3.283, 15.999], [5.177, 0.056, 6.802], [10.236, 8.836, 7.187], [8.065, 0.122, 8.501], [1.174, 5.008, 12.71], [1.669, 1.212, 10.457], [5.924, 9.939, 15.817], [1.141, 4.42, 7.581], [4.697, 5.555, 5.621], [10.282, 4.319, 12.28], [6.355, 0.886, 10.761], [2.021, 5.082, 5.216], [1.091, 3.98, 6.015], [7.968, 9.295, 10.649], [5.764, 6.034, 11.519], [6.965, 6.523, 6.764], [9.006, 10.014, 9.627], [4.76, 4.123, 9.274], [1.364, 6.521, 9.431], [5.476, 10.496, 8.364], [8.266, 6.733, 9.198], [4.266, 1.364, 6.402], [8.49, 2.088, 6.772], [3.159, 6.142, 5.747], [2.283, 10.496, 5.431], [5.194, 0.94, 9.66], [9.374, 3.729, 13.516], [10.559, 3.021, 11.332], [7.283, 6.662, 11.528], [9.384, 10.019, 6.391], [2.674, 8.983, 5.945], [4.204, 9.258, 6.522], [2.622, 1.268, 6.415], [8.585, 3.684, 6.428], [8.774, 4.814, 7.608], [2.877, 6.382, 7.334], [2.366, 0.209, 9.439], [6.706, 0.15, 6.195], [2.934, 7.616, 5.063], [1.292, 8.655, 6.776], [3.119, 10.226, 13.551], [8.154, 0.487, 6.922], [1.854, 2.555, 5.836], [9.404, 5.272, 11.281], [3.194, 4.581, 9.213], [4.39, 9.831, 16.488], [4.852, 2.492, 9.318], [9.471, 7.399, 6.995], [6.084, 5.247, 14.523], [7.084, 4.106, 5.837], [5.399, 5.378, 13.016], [0.32, 1.452, 11.272], [4.578, 7.08, 11.261], [5.75, 9.325, 12.199], [10.009, 3.853, 5.582], [5.543, 4.683, 7.984], [6.157, 3.678, 14.929], [10.053, 7.719, 10.869], [7.002, 10.176, 11.683], [4.95, 5.853, 15.521], [1.133, 7.891, 10.31], [2.164, 1.002, 7.974], [8.754, 6.637, 10.746], [2.068, 5.464, 8.397], [0.365, 0.766, 12.722], [3.846, 0.159, 10.18], [5.754, 0.735, 14.881], [8.352, 6.4, 7.627], [6.032, 5.204, 6.511], [10.206, 9.215, 8.768], [9.326, 3.685, 22.107], [1.82, 10.545, 21.489], [9.848, 2.119, 20.123], [9.85, 8.518, 16.942], [5.923, 8.434, 15.134], [2.002, 3.786, 17.571], [3.263, 8.946, 21.937], [4.758, 4.356, 18.513], [7.327, 9.814, 16.676], [8.412, 9.21, 18.372], [9.905, 9.029, 23.752], [5.631, 3.952, 20.507], [1.851, 1.95, 23.414], [3.032, 1.909, 21.751], [3.903, 8.714, 12.275], [4.879, 6.028, 20.779], [5.612, 3.344, 16.904], [4.08, 3.727, 21.903], [8.637, 1.766, 21.903], [0.473, 0.4, 19.806], [5.213, 9.827, 19.193], [6.761, 5.102, 22.648], [5.923, 0.437, 20.806], [0.494, 4.484, 15.637], [9.717, 7.379, 21.866], [7.163, 8.092, 23.678], [5.888, 6.966, 22.727], [9.804, 3.958, 18.252], [9.831, 10.52, 21.612], [1.456, 3.901, 21.614], [1.932, 8.997, 23.567], [6.869, 2.387, 21.091], [10.018, 5.724, 19.998], [0.577, 7.272, 23.327], [1.674, 7.161, 21.628], [1.926, 2.014, 19.85], [5.213, 7.838, 19.586], [2.295, 5.32, 19.806], [1.843, 5.376, 23.636], [0.602, 10.226, 16.632], [7.352, 7.471, 18.541], [8.742, 2.438, 15.938], [3.973, 7.814, 15.795], [9.197, 6.178, 16.598], [8.67, 5.589, 21.868], [1.169, 1.687, 16.05], [0.818, 3.746, 19.531], [3.499, 7.524, 13.828], [0.838, 7.276, 19.825], [2.974, 5.522, 21.928], [0.463, 3.734, 23.308], [2.565, 6.128, 15.928], [8.333, 8.888, 22.274], [9.847, 1.769, 23.595], [0.591, 6.838, 16.097], [7.464, 4.791, 20.054], [10.29, 7.452, 14.356], [7.33, 10.682, 22.271], [3.119, 5.535, 17.944], [9.867, 5.56, 23.648], [1.799, 10.329, 18.322], [5.347, 8.737, 21.49], [7.386, 7.326, 21.254], [3.154, 8.237, 20.068], [3.893, 7.112, 22.989], [4.258, 0.37, 22.175], [10.192, 8.863, 19.597], [4.304, 7.201, 17.815], [8.413, 5.568, 18.455], [4.577, 1.923, 20.151], [2.744, 3.319, 14.812], [0.639, 10.619, 23.201], [2.956, 5.291, 13.793], [4.024, 2.088, 16.614], [8.312, 7.948, 15.236], [7.729, 10.423, 19.756], [6.303, 1.93, 17.992], [7.397, 4.35, 17.289], [9.113, 1.445, 14.047], [8.438, 2.21, 18.085], [1.364, 6.784, 18.011], [7.876, 0.186, 12.896], [1.829, 8.709, 15.787], [9.987, 10.151, 14.938], [0.992, 9.23, 13.59], [8.883, 4.363, 15.46], [5.556, 4.747, 10.538], [3.794, 0.808, 18.322], [3.827, 1.234, 14.802], [7.541, 5.923, 14.598], [1.896, 8.188, 11.731], [9.763, 0.423, 18.034]]}, "run_times": ["melt and quench of 2 cells with the learned potential PET-MAD, 64 runs (164 atoms): 2,374 to 6,176 s each on 4 vCPUs (AMD EPYC, Intel Xeon).", "r²SCAN relaxation, 128 runs (164 atoms): 116 to 1,543 s each on 16 vCPUs (AMD EPYC, Intel Xeon).", "HSE06 single point, 4 runs (164 atoms): 417 to 856 s each on 16 vCPUs (AMD EPYC, Intel Xeon)."]}